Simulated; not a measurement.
{"step": "CH3C* → CH3* + C*", "face": "Mo(111)", "about": "Part of a network of reactions for the thermal atomic layer deposition of Mo on itself. The slab was cut from the crystal at rev-vdW-DF2's lattice (a = 3.149 Å), and is 9.7 Å thick, with its lowest 50% of atoms held. In rev-vdW-DF2 its surface energy is 8% above that of the lowest face that was tried, (110). In rev-vdW-DF2's tests of this slab with Cl, CO and an adatom, a finer k-mesh than the energies' moved an energy of adsorption by up to 0.03 eV (1.5%), a wider cell (where the site was the same) by 0.010 eV (0.6%), and more held layers by 0.06 eV (3.7%), where the percentages are of those energies' mean size.", "method": "Plane-wave PAW DFT in our DFT code. rev-vdW-DF2 made the structures and vibrations, from starts that learned potentials proposed, and r²SCAN+rVV10, optB88-vdW and RPBE are single points on those structures. optB88-vdW is close kin to rev-vdW-DF2, so their agreement shows little, and RPBE has no dispersion, so it binds large fragments too weakly. A star marks what is adsorbed. Each fragment is alone in its cell on a clean face, where a film that grows is crowded and rough. Energies are electronic, with no zero-point energy unless they say so. The slab is Mo84, with its lowest 42 atoms held, in a cell of 1.20 nm² by 25 Å, with a dipole correction. Its k-mesh is 2×2 shifted for structures and 3×3 shifted for energies, which are extrapolated from a Gaussian smearing of 0.2 eV. Each energy had a search for lower electronic states. rev-vdW-DF2's also tested for a magnet, and the other methods have spin only where it found one. Wavenumbers are with the slab held still, so by the reduced mass the stretch of a bond to one of its atoms is too low, by up to about half where that atom is much the lighter. Reactants and products are each at their lowest found, and apart, from runs that aren't among those timed here. Atoms count as bonded within 1.22 times the sum of their covalent radii plus 0.1 Å, and hollows of different stacking aren't told apart.", "search": "The learned potential PET-MAD began 18 scans and 40 guesses with the bonds half made, and refined the lowest, which it also tried at 24 other places. Another learned potential climbed from 32 copies of the lowest tops. DFT tried 3 of the lowest paths, and a lower one may exist. Moves between sites and conformers are taken to be faster than the step. One calculator jumped between all these structures, which is the likely cause of any warning on its trajectory's energy.", "known_errors": ["Against 15 barriers of small molecules on Ru, Rh, Ir and NiAl, derived from measurements (three are those of functionals that match molecular beams, one of them RPBE), the mean absolute error was 0.41 eV (46% of the mean size) in rev-vdW-DF2, 0.50 (55%) in r²SCAN+rVV10, 0.35 (39%) in optB88-vdW and 0.16 (18%) in RPBE. On average rev-vdW-DF2 put the 7 from the gas 0.56 eV (77%) too low, the 5 splittings on the surface 0.29 eV (31%) too low and the 3 recombinations 0.28 eV (22%) too high. In rev-vdW-DF2, 29 differences between them of over 0.2 eV (0.87 on average) were 58% off, and 86% had the right sign. So rev-vdW-DF2 missed our pass mark (0.2 eV and 25%, with differences under 50% off and 85% right in sign). RPBE met it. Trends between faces are barely tested. No measured case had a halogen, a precursor or a large ligand, or was on Mo or a silicide.", "A random 162 steps were searched again on PET-MAD alone, about three times as hard and from another seed. In rev-vdW-DF2 its top was over 0.1 eV lower (about 14% of a typical barrier) in 24, and that much higher in 11. Only 10 of the lower ones were converged saddles that lead to the products, and those were at most 0.5 eV lower.", "As a test of the program alone, VASP made r²SCAN+rVV10 single points on the same structures for 1099 steps of smaller fragments without spin. Its barriers differed from our DFT code's by a mean 0.004 eV (0.6% of their mean size), and by at most 0.03."], "outcome": "The top is a saddle that was converged on DFT's forces, with a negative curvature along its mode. DFT relaxations from its two sides gave the structures before and after it. Those could stop at 0.05 eV/Å, so either may be a shelf and no true minimum.", "top_above_the_reactants_eV": {"rev-vdW-DF2": 1.05, "r²SCAN+rVV10": 1.1, "optB88-vdW": 1.04, "RPBE": 0.97, "range": "0.13 eV, 13% of their mean size (0.06 eV without RPBE)"}, "reaction_energy_eV": {"rev-vdW-DF2": 0.07, "r²SCAN+rVV10": -0.03, "optB88-vdW": 0.06, "RPBE": 0.06, "range": "0.10 eV, of values near zero (0.10 eV without RPBE)", "signs": "too near zero to tell"}, "rates": {"about": "By transition-state theory, at kT/h over the highest in free energy of the top and the two sides, with no tunnelling, diffusion or count of equivalent paths. Where two fragments meet, a constant is per site, and is to be multiplied by both coverages. The adsorbate's atoms vibrate harmonically on a rigid slab, with imaginary modes and those under 50 cm⁻¹ raised to that, which understates the entropy of what is loosely bound.", "°C": [200, 300, 400], "forward": {"rev-vdW-DF2_zero_point_change_to_the_top_eV": -0.08, "rev-vdW-DF2_prefactor_over_the_top_at_300_°C_per_s": "1.2e+13", "log10_rate_constant_per_s": {"rev-vdW-DF2": [2.7, 4.6, 5.9], "r²SCAN+rVV10": [2.1, 4.1, 5.5], "optB88-vdW": [2.8, 4.7, 6.0], "RPBE": [3.5, 5.2, 6.5], "range": [1.4, 1.1, 1.0], "range_without_RPBE": [0.7, 0.6, 0.5]}}, "backward": {"rev-vdW-DF2_zero_point_change_to_the_top_eV": 0.01, "rev-vdW-DF2_prefactor_over_the_top_at_300_°C_per_s": "8.2e+12", "log10_rate_constant_per_s": {"rev-vdW-DF2": [2.4, 4.3, 5.6], "r²SCAN+rVV10": [0.7, 2.9, 4.4], "optB88-vdW": [2.3, 4.2, 5.5], "RPBE": [3.0, 4.8, 6.0], "range": [2.3, 1.9, 1.6], "range_without_RPBE": [1.7, 1.4, 1.2]}}}, "in_rev-vdW-DF2": {"apart": {"CH3C*": "C to 4 Mo; C to 1 Mo", "CH3*": "C to 3 Mo", "C*": "C to 4 Mo"}, "along_the_path": {"before": {"eV_against_the_top_on_the_structures_mesh": -1.04, "parting_C1–C2_Å": 1.51, "bonded": "C to 4 Mo; C to 1 Mo"}, "top": {"eV_against_the_top_on_the_structures_mesh": 0.0, "parting_C1–C2_Å": 2.13, "bonded": "C to 4 Mo; C to 1 Mo"}, "after": {"eV_against_the_top_on_the_structures_mesh": -1.03, "parting_C1–C2_Å": 3.94, "bonded": "C to 4 Mo; C to 2 Mo"}}, "at_the_top": {"bonds_to_the_slab_Å": {"C1–Mo(s)": [2.08, 2.09, 2.13, 2.13], "C2–Mo(s)": [2.22]}, "own_bonds_Å": {"C2–H3": 1.11, "C2–H4": 1.1, "C2–H5": 1.09}, "bader_charge_e": -1.23, "bader_charges_e": {"C1": -1.04, "C2": -0.27, "H3": 0.01, "H4": 0.02, "H5": 0.05}, "work_function_eV": {"clean": 4.27, "with_it": 4.12}, "d_band_centre_of_the_bonded_atoms_when_clean_eV": -0.17, "largest_move_of_a_slab_atom_Å": 0.24, "wavenumbers_cm-1": "327i 101 191 326 359 440 496 578 692 1096 1324 1386 2808 2954 3056", "structure_Å": "C1 0.00 0.00 0.41; C2 0.79 -0.93 2.15; H3 0.97 -2.02 2.34; H4 1.60 -0.30 2.57; H5 -0.17 -0.65 2.58; Mo(s) -0.71 -0.84 -1.41; Mo(s) 1.16 1.30 -0.75; Mo(s) -1.45 1.45 0.06; Mo(s) 1.68 -1.28 0.15"}}, "run_times": ["a search for a fragment's poses with the learned potential PET-MAD (89 atoms): 151 s on 16 vCPUs (Intel Xeon).", "a search for a step's saddles with the learned potential PET-MAD (89 atoms): 935 s on 16 vCPUs (Intel Xeon).", "rev-vdW-DF2 search for a saddle and its ends in our DFT code, with the learned potential PET-MAD choosing the steps, 2 runs (89 atoms): 1,197 to 3,975 s each on 16 vCPUs (Intel Xeon).", "rev-vdW-DF2 relaxation of a slab in our DFT code (84 atoms): 71 s on 16 vCPUs (Intel Xeon).", "rev-vdW-DF2 single point on a slab in our DFT code, with a search for lower electronic states, 3 runs (84 to 89 atoms): 55 to 929 s each on 16 vCPUs (AMD EPYC, Intel Xeon).", "r²SCAN+rVV10 single point on a slab in our DFT code, with a search for lower electronic states, 2 runs (84 to 89 atoms): 183 to 278 s each on 16 vCPUs (AMD EPYC).", "optB88-vdW single point on a slab in our DFT code, with a search for lower electronic states, 2 runs (84 to 89 atoms): 81 to 88 s each on 16 vCPUs (AMD EPYC, Intel Xeon).", "RPBE single point on a slab in our DFT code, with a search for lower electronic states, 2 runs (84 to 89 atoms): 168 to 175 s each on 16 vCPUs (Intel Xeon).", "searches for saddles and their ends with a learned potential, and not DFT (89 atoms): 38 s on one shared H100.", "rev-vdW-DF2 force constants of an adsorbate by finite differences in our DFT code (89 atoms): 886 s on 16 vCPUs (AMD EPYC)."]}